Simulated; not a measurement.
{"material": "CaBi₂ on Si(111)", "family": "metallic compounds on silicon and germanium", "design": {"semiconductor": "Si", "face": "(111)", "contact": "CaBi2"}, "name": "CaBi₂ on Si(111)", "semiconductor": "Si", "semiconductor_face": "(111)", "contact": "CaBi2", "contact_structure": "relaxed from COD 7226121", "contact_space_group": "Cmcm", "spin": "none, so any magnetic order is left out", "terminating_element": null, "segregated_element": null, "method": "Periodic cells of alternating semiconductor and contact, each with two interfaces and its own orientation of the contact, which takes the strain. The learned potential PET-MAD chose each cell's endings and arrangement. Our DFT code then relaxed all but the semiconductor's middle in r²SCAN (PAW, 480 eV). A barrier joins r²SCAN's Fermi level to the bulk's HSE06 band edges through the electrostatic potential in that middle, with spin–orbit coupling in the valence edge. It and the interface energy are means of the cell's two interfaces. The interface energy is against the bulk semiconductor and the strained contact, whose strain energy is the learned potential's, at the chemical potentials given, which are in the middle of any range that is left free, and against the pure element for any added atoms. That with no reservoir has each cell at the potentials that favour it least, of those that the two crystals allow. A relaxation has settled once its forces are under 0.12 eV/Å and the next step promises under 0.03 eV, or once they are under 0.35 eV/Å and two steps have gained under 0.03 eV.", "check_against_measurements": {"summary": "This method failed its comparison with measurements on such contacts. Against published barriers of 12 compound contacts on Si and Ge, half of them sputtered nitrides and most with one reading, it was 0.30 eV off (root mean square). The difference between two contacts was 0.36 eV off, which is worse than the 0.26 eV of predicting none, and had the right sign in only 7 of 18 pairs that differ by 0.2 eV or more. Three of the nitrides, including the worst miss, had an amorphous layer at the interface, which the calculation lacks, but it fails without them too. SiGe and interface energies are unchecked. So these values are this method's, and aren't known to be a real contact's.", "properties": {}}, "notes": ["every interface is clean and at 0 K; the search lets the outer 3 to 4 Å of each crystal mix, which for a reactive metal can take up most or all of the contact, as that may be only 11 Å thick", "the search is short and can miss the lowest arrangement, and the barriers have no image lowering or band bending", "the k-mesh is shifted to leave out the zone's centre, so states at a band's very edge aren't sampled; a negative barrier means that the Fermi level lies in the band, and its size is rough", "VASP supplied the band edges' small steps from the k-mesh to the true extrema, and the spin–orbit shift"], "caution": "Some of these results are doubtful; see the notes after them.", "electron_barrier_eV": 0.8, "hole_barrier_eV": 0.32, "hse06_band_gap_eV": 1.12, "interface_energy_J_per_m2": 0.33, "interface_energy_with_no_reservoir_J_per_m2": 0.88, "values_are": "means over the cells", "cells_without_a_result": 0, "barrier_standard_error_eV": 0.1, "barrier_standard_error_is": "from the 0.14 eV by which such a contact's cells usually scatter", "chemical_potentials_against_the_elements_eV": {"Si": 0.0, "Ca": -0.93, "Bi": -0.46}, "cells": [{"contact_face": "(010)", "contact_strains_percent": [2.7, -3.8], "area_angstrom2": 64.1, "formula": "Bi16Ca14Si80", "electron_barrier_eV": 0.87, "hole_barrier_eV": 0.25, "interface_energy_J_per_m2": 0.2, "k_mesh": [4, 4, 1], "largest_force_eV_per_angstrom": 0.092, "relaxation_settled": true, "thickest_mixed_layer_angstrom": 0.0, "contact_atoms": 30, "contact_atoms_over_3.6_angstrom_from_the_semiconductors": 20, "structure_from_the_learned_potential": {"lattice_angstrom": [[0.0, 6.662, 0.0], [-9.616, -3.331, 0.0], [3.805, -1.085, 40.374]], "species": ["Bi", "Bi", "Bi", "Bi", "Bi", "Ca", "Ca", "Ca", "Ca", "Si", "Si", "Si", "Si", "Si", "Si", "Si", "Si", "Si", "Si", "Si", "Si", "Si", "Si", "Si", "Si", "Si", "Si", "Si", "Si", "Si", "Si", "Si", "Si", "Si", "Si", "Si", "Si", "Si", "Si", "Si", "Si", "Si", "Si", "Si", "Si", "Si", "Si", "Si", "Si", "Si", "Si", "Si", "Si", "Si", "Si", "Si", "Si", "Si", "Si", "Si", "Si", "Si", "Si", "Si", "Si", "Si", "Si", "Si", "Si", "Si", "Si", "Si", "Si", "Si", "Si", "Si", "Si", "Si", "Si", "Si", "Si", "Si", "Si", "Si", "Si", "Si", "Si", "Si", "Si", "Ca", "Ca", "Ca", "Ca", "Bi", "Bi", "Bi", "Bi", "Bi", "Ca", "Ca", "Ca", "Bi", "Bi", "Bi", "Bi", "Bi", "Bi", "Ca", "Ca", "Ca"], "cartesian_positions_angstrom": [[-6.392, 2.364, -17.307], [-0.137, 2.281, -16.24], [-3.05, -0.595, -16.138], [-5.069, 4.056, -15.068], [-8.149, 1.787, -14.073], [-1.844, 3.772, -13.822], [-5.005, 0.885, -13.934], [-7.732, -1.501, -13.689], [-1.163, 0.44, -13.728], [-3.722, 2.216, -11.548], [-5.716, -1.046, -11.521], [-0.027, 2.232, -11.441], [-7.702, 2.223, -11.419], [-1.925, 5.529, -11.384], [-5.694, 3.352, -10.748], [-3.816, 0.034, -10.596], [-7.672, -0.019, -10.608], [-0.006, 0.012, -10.569], [-1.902, 3.333, -10.54], [-5.758, 3.33, -8.338], [-3.853, 0.01, -8.243], [-7.686, -0.004, -8.25], [-9.604, 3.336, -8.223], [-1.922, 3.332, -8.203], [-7.667, -2.224, -7.47], [-5.77, 1.127, -7.47], [-3.86, 4.444, -7.47], [-9.604, 1.11, -7.456], [-1.923, 1.104, -7.451], [-7.693, -2.221, -5.104], [-3.846, 4.442, -5.104], [-5.77, 1.11, -5.104], [0.0, 4.442, -5.104], [-1.923, 1.11, -5.104], [-5.77, -1.11, -4.318], [-1.923, 5.552, -4.318], [-3.846, 2.221, -4.318], [-7.693, 2.221, -4.318], [0.0, 2.221, -4.318], [-5.77, -1.11, -1.963], [-1.923, 5.552, -1.963], [-3.846, 2.221, -1.963], [-7.693, 2.221, -1.963], [0.0, 2.221, -1.963], [-3.846, 0.0, -1.178], [0.0, 6.662, -1.178], [-1.923, 3.331, -1.178], [-5.77, 3.331, -1.178], [-7.693, 0.0, -1.178], [-3.846, 0.0, 1.178], [0.0, 6.662, 1.178], [-1.923, 3.331, 1.178], [-5.77, 3.331, 1.178], [-7.693, 0.0, 1.178], [-1.923, 1.11, 1.963], [-7.693, -2.221, 1.963], [0.0, 4.442, 1.963], [-3.846, 4.442, 1.963], [-5.77, 1.11, 1.963], [-1.923, 1.11, 4.318], [-7.693, -2.221, 4.318], [0.0, 4.442, 4.318], [-3.846, 4.442, 4.318], [-5.77, 1.11, 4.318], [0.0, 2.221, 5.104], [-5.77, -1.11, 5.104], [-7.693, 2.221, 5.104], [-1.923, 5.552, 5.104], [-3.846, 2.221, 5.104], [-5.765, -1.116, 7.458], [-7.708, 2.227, 7.458], [-0.018, 2.204, 7.467], [-1.929, 5.554, 7.468], [-3.839, 2.224, 7.471], [-7.7, -0.006, 8.187], [-5.774, 3.322, 8.232], [-3.85, 0.004, 8.265], [-1.919, 3.344, 8.278], [-0.017, 6.648, 8.286], [-7.717, -0.007, 10.516], [-5.81, 3.329, 10.581], [-3.869, 0.055, 10.638], [-1.894, 3.356, 10.656], [-0.042, 6.639, 10.661], [-7.733, -2.209, 11.377], [-3.881, 4.454, 11.422], [-5.858, 1.114, 11.446], [-1.924, 1.147, 11.533], [-9.539, 1.09, 11.542], [-7.021, -0.629, 13.735], [-3.955, 0.71, 13.735], [-7.637, 2.696, 13.782], [-1.234, 3.109, 13.959], [-4.347, 4.018, 14.078], [-1.26, -0.363, 15.033], [-8.869, -1.7, 16.152], [-5.966, 1.189, 16.243], [-2.597, 4.603, 17.272], [-8.875, 1.406, 17.442], [-5.968, -2.058, 17.486], [-2.962, 1.214, 17.611], [-1.317, -0.869, 20.003], [-7.712, -0.287, 20.208], [-4.543, 3.022, 20.109], [-7.721, 2.956, 20.174], [-4.55, -0.331, 20.261], [-1.313, 2.457, 20.351], [-8.858, -1.935, 22.911], [-5.959, 1.274, 22.898], [-2.957, 4.554, 22.76]]}, "structure_relaxed_in_r2scan": {"lattice_angstrom": [[0.0, 6.662, 0.0], [-9.616, -3.331, 0.0], [3.926, -1.183, 40.33]], "species": ["Bi", "Bi", "Bi", "Bi", "Bi", "Ca", "Ca", "Ca", "Ca", "Si", "Si", "Si", "Si", "Si", "Si", "Si", "Si", "Si", "Si", "Si", "Si", "Si", "Si", "Si", "Si", "Si", "Si", "Si", "Si", "Si", "Si", "Si", "Si", "Si", "Si", "Si", "Si", "Si", "Si", "Si", "Si", "Si", "Si", "Si", "Si", "Si", "Si", "Si", "Si", "Si", "Si", "Si", "Si", "Si", "Si", "Si", "Si", "Si", "Si", "Si", "Si", "Si", "Si", "Si", "Si", "Si", "Si", "Si", "Si", "Si", "Si", "Si", "Si", "Si", "Si", "Si", "Si", "Si", "Si", "Si", "Si", "Si", "Si", "Si", "Si", "Si", "Si", "Si", "Si", "Ca", "Ca", "Ca", "Ca", "Bi", "Bi", "Bi", "Bi", "Bi", "Ca", "Ca", "Ca", "Bi", "Bi", "Bi", "Bi", "Bi", "Bi", "Ca", "Ca", "Ca"], "cartesian_positions_angstrom": [[-6.845, 2.206, -16.647], [-0.487, 2.249, -16.097], [-3.098, -0.293, -16.015], [-5.154, 4.262, -15.006], [-8.483, 1.618, -14.036], [-2.105, 3.877, -13.807], [-5.239, 1.025, -13.866], [-7.862, -1.646, -13.624], [-1.479, 0.61, -13.43], [-3.733, 2.222, -11.531], [-5.722, -1.045, -11.523], [-0.034, 2.284, -11.392], [-7.689, 2.248, -11.375], [-1.912, 5.491, -11.298], [-5.688, 3.369, -10.744], [-3.822, 0.028, -10.608], [-7.662, -0.002, -10.604], [0.001, 0.036, -10.558], [-1.924, 3.307, -10.492], [-5.764, 3.329, -8.33], [-3.856, 0.01, -8.249], [-7.686, 0.001, -8.242], [-9.607, 3.339, -8.213], [-1.932, 3.324, -8.168], [-7.67, -2.225, -7.473], [-5.771, 1.125, -7.472], [-3.868, 4.447, -7.47], [-9.608, 1.109, -7.455], [-1.929, 1.095, -7.444], [-7.693, -2.221, -5.104], [-3.846, 4.442, -5.104], [-5.77, 1.11, -5.104], [0.0, 4.442, -5.104], [-1.923, 1.11, -5.104], [-5.77, -1.11, -4.318], [-1.923, 5.552, -4.318], [-3.846, 2.221, -4.318], [-7.693, 2.221, -4.318], [0.0, 2.221, -4.318], [-5.77, -1.11, -1.963], [-1.923, 5.552, -1.963], [-3.846, 2.221, -1.963], [-7.693, 2.221, -1.963], [0.0, 2.221, -1.963], [-3.846, 0.0, -1.178], [0.0, 6.662, -1.178], [-1.923, 3.331, -1.178], [-5.77, 3.331, -1.178], [-7.693, 0.0, -1.178], [-3.846, 0.0, 1.178], [0.0, 6.662, 1.178], [-1.923, 3.331, 1.178], [-5.77, 3.331, 1.178], [-7.693, 0.0, 1.178], [-1.923, 1.11, 1.963], [-7.693, -2.221, 1.963], [0.0, 4.442, 1.963], [-3.846, 4.442, 1.963], [-5.77, 1.11, 1.963], [-1.923, 1.11, 4.318], [-7.693, -2.221, 4.318], [0.0, 4.442, 4.318], [-3.846, 4.442, 4.318], [-5.77, 1.11, 4.318], [0.0, 2.221, 5.104], [-5.77, -1.11, 5.104], [-7.693, 2.221, 5.104], [-1.923, 5.552, 5.104], [-3.846, 2.221, 5.104], [-5.74, -1.118, 7.455], [-7.684, 2.224, 7.458], [0.001, 2.196, 7.466], [-1.908, 5.545, 7.465], [-3.811, 2.216, 7.467], [-7.679, -0.016, 8.17], [-5.737, 3.318, 8.216], [-3.821, -0.005, 8.257], [-1.897, 3.335, 8.277], [0.002, 6.637, 8.277], [-7.686, -0.027, 10.49], [-5.761, 3.315, 10.559], [-3.832, 0.055, 10.632], [-1.842, 3.323, 10.66], [-0.016, 6.622, 10.644], [-7.69, -2.247, 11.32], [-3.818, 4.456, 11.368], [-5.834, 1.113, 11.411], [-1.894, 1.113, 11.539], [-9.495, 1.071, 11.526], [-7.28, -0.51, 13.549], [-4.087, 0.577, 13.728], [-7.908, 2.769, 13.782], [-1.429, 3.217, 13.866], [-4.644, 3.871, 13.999], [-1.34, -0.195, 14.967], [-8.927, -1.49, 16.068], [-6.282, 1.156, 16.155], [-3.025, 4.412, 16.621], [-9.25, 1.459, 17.492], [-6.139, -2.086, 17.481], [-3.188, 1.119, 17.542], [-1.404, -0.232, 20.234], [-7.828, -0.256, 20.166], [-4.654, 2.927, 20.141], [-7.736, 2.964, 20.191], [-4.53, -0.48, 20.198], [-1.292, 3.019, 20.151], [-9.144, -1.9, 22.851], [-6.05, 1.196, 22.856], [-3.11, 4.396, 22.807]]}}, {"contact_face": "(010)", "contact_strains_percent": [6.6, -2.7], "area_angstrom2": 89.7, "formula": "Bi22Ca16Si112", "electron_barrier_eV": 0.72, "hole_barrier_eV": 0.4, "interface_energy_J_per_m2": 0.46, "k_mesh": [4, 4, 1], "largest_force_eV_per_angstrom": 0.087, "relaxation_settled": true, "thickest_mixed_layer_angstrom": 0.0, "contact_atoms": 38, "contact_atoms_over_3.6_angstrom_from_the_semiconductors": 24, "structure_from_the_learned_potential": {"lattice_angstrom": [[-1.923, 9.993, 0.0], [-7.693, -6.662, 0.0], [-2.561, -1.309, 39.23]], "species": ["Bi", "Bi", "Bi", "Bi", "Bi", "Bi", "Bi", "Ca", "Ca", "Ca", "Ca", "Si", "Si", "Si", "Si", "Si", "Si", "Si", "Si", "Si", "Si", "Si", "Si", "Si", "Si", "Si", "Si", "Si", "Si", "Si", "Si", "Si", "Si", "Si", "Si", "Si", "Si", "Si", "Si", "Si", "Si", "Si", "Si", "Si", "Si", "Si", "Si", "Si", "Si", "Si", "Si", "Si", "Si", "Si", "Si", "Si", "Si", "Si", "Si", "Si", "Si", "Si", "Si", "Si", "Si", "Si", "Si", "Si", "Si", "Si", "Si", "Si", "Si", "Si", "Si", "Si", "Si", "Si", "Si", "Si", "Si", "Si", "Si", "Si", "Si", "Si", "Si", "Si", "Si", "Si", "Si", "Si", "Si", "Si", "Si", "Si", "Si", "Si", "Si", "Si", "Si", "Si", "Si", "Si", "Si", "Si", "Si", "Si", "Si", "Si", "Si", "Si", "Si", "Si", "Si", "Si", "Si", "Si", "Si", "Si", "Si", "Si", "Si", "Ca", "Ca", "Ca", "Ca", "Bi", "Bi", "Bi", "Bi", "Bi", "Bi", "Bi", "Ca", "Ca", "Ca", "Ca", "Bi", "Bi", "Bi", "Bi", "Bi", "Bi", "Bi", "Bi", "Ca", "Ca", "Ca", "Ca"], "cartesian_positions_angstrom": [[-1.173, 5.301, -16.561], [-2.285, -1.317, -16.467], [-5.27, 1.954, -16.423], [-7.648, 4.96, -15.813], [-7.583, -3.314, -14.103], [-2.669, 6.538, -14.113], [-3.573, 0.854, -14.068], [-7.029, 0.077, -13.834], [-0.298, -0.035, -13.756], [-5.573, 3.654, -13.635], [-4.003, -2.434, -13.546], [-7.66, 2.229, -11.598], [-1.949, 5.6, -11.493], [-1.961, -1.118, -11.445], [-7.658, -4.402, -11.44], [-3.865, 2.158, -11.458], [-5.749, -1.125, -11.413], [-5.769, 5.545, -11.379], [-1.943, 3.34, -10.719], [-9.595, 3.31, -10.669], [-7.691, 0.024, -10.652], [-5.786, 3.307, -10.581], [-3.854, 6.674, -10.572], [-5.754, -3.327, -10.554], [-3.855, -0.024, -10.538], [-1.919, 3.345, -8.32], [-9.607, 3.341, -8.281], [-7.693, 0.01, -8.274], [-3.836, 6.664, -8.227], [-5.76, 3.322, -8.228], [-5.765, -3.326, -8.215], [-3.834, 0.003, -8.205], [-1.909, 1.132, -7.476], [-7.7, -2.212, -7.474], [-1.916, 7.784, -7.467], [-3.829, 4.438, -7.466], [-7.688, 4.441, -7.462], [-5.768, 1.103, -7.455], [-3.836, -2.22, -7.448], [-7.693, -2.221, -5.104], [-1.923, 7.773, -5.104], [-5.77, 1.11, -5.104], [-7.693, 4.442, -5.104], [-1.923, 1.11, -5.104], [-3.846, 4.442, -5.104], [-3.846, -2.221, -5.104], [-5.77, -1.11, -4.318], [-7.693, 2.221, -4.318], [-3.846, 2.221, -4.318], [-5.77, 5.552, -4.318], [-7.693, -4.442, -4.318], [-1.923, 5.552, -4.318], [-1.923, -1.11, -4.318], [-5.77, -1.11, -1.963], [-7.693, 2.221, -1.963], [-3.846, 2.221, -1.963], [-5.77, 5.552, -1.963], [-7.693, -4.442, -1.963], [-1.923, 5.552, -1.963], [-1.923, -1.11, -1.963], [-3.846, 0.0, -1.178], [-5.77, 3.331, -1.178], [-1.923, 3.331, -1.178], [-3.846, 6.662, -1.178], [-5.77, -3.331, -1.178], [-7.693, 0.0, -1.178], [-1.923, 9.993, -1.178], [-3.846, 0.0, 1.178], [-5.77, 3.331, 1.178], [-1.923, 3.331, 1.178], [-3.846, 6.662, 1.178], [-5.77, -3.331, 1.178], [-7.693, 0.0, 1.178], [-1.923, 9.993, 1.178], [-1.923, 1.11, 1.963], [-3.846, 4.442, 1.963], [-7.693, -2.221, 1.963], [-1.923, 7.773, 1.963], [-3.846, -2.221, 1.963], [-5.77, 1.11, 1.963], [-7.693, 4.442, 1.963], [-1.923, 1.11, 4.318], [-3.846, 4.442, 4.318], [-7.693, -2.221, 4.318], [-1.923, 7.773, 4.318], [-3.846, -2.221, 4.318], [-5.77, 1.11, 4.318], [-7.693, 4.442, 4.318], [-7.693, -4.442, 5.104], [-1.923, 5.552, 5.104], [-5.77, -1.11, 5.104], [-7.693, 2.221, 5.104], [-1.923, -1.11, 5.104], [-3.846, 2.221, 5.104], [-5.77, 5.552, 5.104], [-5.777, 5.549, 7.457], [-5.78, -1.118, 7.457], [-7.704, 2.214, 7.458], [-1.929, 5.57, 7.464], [-3.871, 2.214, 7.469], [-7.686, -4.455, 7.469], [-1.932, -1.103, 7.468], [-1.93, 3.334, 8.188], [-5.8, 3.336, 8.253], [-3.865, 6.67, 8.242], [-3.866, -0.012, 8.257], [-5.767, -3.33, 8.25], [-7.686, 0.001, 8.262], [-9.616, 3.313, 8.274], [-1.932, 3.336, 10.523], [-5.771, 3.368, 10.618], [-3.865, 6.65, 10.601], [-5.77, -3.304, 10.612], [-3.836, -0.022, 10.628], [-7.675, -0.023, 10.634], [-9.62, 3.324, 10.652], [-1.932, 1.141, 11.395], [-3.825, 4.421, 11.428], [-5.747, 1.148, 11.42], [-1.918, 7.712, 11.436], [-7.739, -2.26, 11.449], [-7.718, 4.481, 11.464], [-3.848, -2.238, 11.541], [-1.796, -0.889, 13.472], [-6.024, -1.201, 13.614], [-2.169, 3.011, 13.671], [-5.186, 5.556, 13.776], [-1.644, 6.301, 14.01], [-6.581, -4.637, 14.09], [-5.68, 2.173, 14.132], [-3.874, 0.322, 15.757], [-3.44, 7.378, 16.29], [-8.131, -2.515, 16.47], [-7.062, 4.033, 16.532], [-0.744, 0.678, 17.054], [-4.772, -2.707, 17.101], [-3.735, 3.67, 17.13], [-7.581, 0.78, 16.799], [-6.401, -4.58, 19.486], [-2.664, -1.119, 19.458], [-1.533, 5.455, 19.287], [-5.613, 2.09, 19.52], [-9.018, 2.06, 19.67], [-4.964, 5.401, 19.709], [-2.308, 2.061, 19.706], [-5.963, -1.225, 19.902], [-7.001, 3.904, 22.141], [-3.399, 7.279, 22.094], [-8.117, -2.979, 22.043], [-4.219, 0.692, 22.35]]}, "structure_relaxed_in_r2scan": {"lattice_angstrom": [[-1.923, 9.993, 0.0], [-7.693, -6.662, 0.0], [-2.552, -1.108, 39.306]], "species": ["Bi", "Bi", "Bi", "Bi", "Bi", "Bi", "Bi", "Ca", "Ca", "Ca", "Ca", "Si", "Si", "Si", "Si", "Si", "Si", "Si", "Si", "Si", "Si", "Si", "Si", "Si", "Si", "Si", "Si", "Si", "Si", "Si", "Si", "Si", "Si", "Si", "Si", "Si", "Si", "Si", "Si", "Si", "Si", "Si", "Si", "Si", "Si", "Si", "Si", "Si", "Si", "Si", "Si", "Si", "Si", "Si", "Si", "Si", "Si", "Si", "Si", "Si", "Si", "Si", "Si", "Si", "Si", "Si", "Si", "Si", "Si", "Si", "Si", "Si", "Si", "Si", "Si", "Si", "Si", "Si", "Si", "Si", "Si", "Si", "Si", "Si", "Si", "Si", "Si", "Si", "Si", "Si", "Si", "Si", "Si", "Si", "Si", "Si", "Si", "Si", "Si", "Si", "Si", "Si", "Si", "Si", "Si", "Si", "Si", "Si", "Si", "Si", "Si", "Si", "Si", "Si", "Si", "Si", "Si", "Si", "Si", "Si", "Si", "Si", "Si", "Ca", "Ca", "Ca", "Ca", "Bi", "Bi", "Bi", "Bi", "Bi", "Bi", "Bi", "Ca", "Ca", "Ca", "Ca", "Bi", "Bi", "Bi", "Bi", "Bi", "Bi", "Bi", "Bi", "Ca", "Ca", "Ca", "Ca"], "cartesian_positions_angstrom": [[-1.224, 5.047, -16.453], [-2.372, -1.531, -16.401], [-5.357, 1.803, -16.375], [-7.744, 4.738, -15.869], [-7.438, -3.335, -14.104], [-2.692, 6.459, -14.094], [-3.536, 1.003, -13.963], [-7.064, 0.06, -13.804], [-0.294, -0.068, -13.702], [-5.695, 3.645, -13.613], [-3.98, -2.342, -13.452], [-7.673, 2.24, -11.59], [-1.943, 5.625, -11.438], [-1.958, -1.114, -11.415], [-7.665, -4.407, -11.406], [-3.863, 2.185, -11.413], [-5.752, -1.093, -11.383], [-5.766, 5.558, -11.388], [-1.935, 3.358, -10.709], [-9.599, 3.31, -10.649], [-7.682, 0.051, -10.633], [-5.802, 3.329, -10.584], [-3.862, 6.682, -10.554], [-5.75, -3.315, -10.565], [-3.847, -0.004, -10.526], [-1.92, 3.354, -8.308], [-9.614, 3.35, -8.268], [-7.699, 0.015, -8.263], [-3.841, 6.668, -8.213], [-5.76, 3.327, -8.231], [-5.772, -3.319, -8.221], [-3.838, 0.006, -8.198], [-1.914, 1.138, -7.474], [-7.701, -2.208, -7.472], [-1.921, 7.789, -7.464], [-3.833, 4.442, -7.465], [-7.688, 4.449, -7.466], [-5.772, 1.109, -7.455], [-3.843, -2.218, -7.445], [-7.693, -2.221, -5.104], [-1.923, 7.773, -5.104], [-5.77, 1.11, -5.104], [-7.693, 4.442, -5.104], [-1.923, 1.11, -5.104], [-3.846, 4.442, -5.104], [-3.846, -2.221, -5.104], [-5.77, -1.11, -4.318], [-7.693, 2.221, -4.318], [-3.846, 2.221, -4.318], [-5.77, 5.552, -4.318], [-7.693, -4.442, -4.318], [-1.923, 5.552, -4.318], [-1.923, -1.11, -4.318], [-5.77, -1.11, -1.963], [-7.693, 2.221, -1.963], [-3.846, 2.221, -1.963], [-5.77, 5.552, -1.963], [-7.693, -4.442, -1.963], [-1.923, 5.552, -1.963], [-1.923, -1.11, -1.963], [-3.846, 0.0, -1.178], [-5.77, 3.331, -1.178], [-1.923, 3.331, -1.178], [-3.846, 6.662, -1.178], [-5.77, -3.331, -1.178], [-7.693, 0.0, -1.178], [-1.923, 9.993, -1.178], [-3.846, 0.0, 1.178], [-5.77, 3.331, 1.178], [-1.923, 3.331, 1.178], [-3.846, 6.662, 1.178], [-5.77, -3.331, 1.178], [-7.693, 0.0, 1.178], [-1.923, 9.993, 1.178], [-1.923, 1.11, 1.963], [-3.846, 4.442, 1.963], [-7.693, -2.221, 1.963], [-1.923, 7.773, 1.963], [-3.846, -2.221, 1.963], [-5.77, 1.11, 1.963], [-7.693, 4.442, 1.963], [-1.923, 1.11, 4.318], [-3.846, 4.442, 4.318], [-7.693, -2.221, 4.318], [-1.923, 7.773, 4.318], [-3.846, -2.221, 4.318], [-5.77, 1.11, 4.318], [-7.693, 4.442, 4.318], [-7.693, -4.442, 5.104], [-1.923, 5.552, 5.104], [-5.77, -1.11, 5.104], [-7.693, 2.221, 5.104], [-1.923, -1.11, 5.104], [-3.846, 2.221, 5.104], [-5.77, 5.552, 5.104], [-5.778, 5.56, 7.451], [-5.77, -1.109, 7.456], [-7.702, 2.221, 7.462], [-1.923, 5.573, 7.461], [-3.874, 2.223, 7.469], [-7.684, -4.456, 7.468], [-1.931, -1.1, 7.466], [-1.926, 3.336, 8.176], [-5.801, 3.35, 8.251], [-3.861, 6.671, 8.23], [-3.86, -0.001, 8.26], [-5.767, -3.322, 8.242], [-7.676, 0.006, 8.254], [-9.617, 3.313, 8.28], [-1.93, 3.34, 10.5], [-5.764, 3.381, 10.618], [-3.863, 6.649, 10.579], [-5.774, -3.3, 10.6], [-3.823, -0.002, 10.627], [-7.683, -0.027, 10.627], [-9.629, 3.34, 10.662], [-1.931, 1.168, 11.404], [-3.807, 4.431, 11.401], [-5.752, 1.156, 11.383], [-1.927, 7.719, 11.407], [-7.738, -2.265, 11.425], [-7.717, 4.491, 11.445], [-3.838, -2.228, 11.504], [-1.865, -0.83, 13.479], [-5.976, -1.192, 13.544], [-2.056, 3.154, 13.598], [-5.153, 5.615, 13.713], [-1.591, 6.428, 13.908], [-6.556, -4.641, 14.086], [-5.593, 2.216, 14.088], [-3.9, 0.359, 15.784], [-3.388, 7.342, 16.226], [-8.005, -2.584, 16.459], [-7.021, 3.932, 16.467], [-0.702, 0.7, 17.103], [-4.724, -2.771, 17.062], [-3.68, 3.627, 17.092], [-7.589, 0.732, 16.724], [-6.214, -4.561, 19.463], [-2.582, -1.192, 19.374], [-1.254, 5.422, 19.266], [-5.558, 2.092, 19.525], [-9.134, 1.901, 19.793], [-5.087, 5.202, 19.676], [-2.513, 1.922, 19.774], [-5.932, -1.449, 20.077], [-6.999, 3.947, 22.241], [-3.578, 7.197, 22.16], [-8.21, -3.161, 22.124], [-4.254, 0.698, 22.447]]}}], "notes_on_the_results": {"notes": ["at hole barriers under 0.25 eV the Fermi level is inside r²SCAN's own valence band, whose holes may hold the barrier up", "the search could add or remove atoms at the chemical potentials given, as if from a reservoir, and the interface energy includes what that gained; had the two crystals been their only source, with pure elements left over, the same cells would give 0.88 J/m², or less if those elements reacted in turn"]}, "run_times": ["structure search with the learned potential PET-MAD, 2 runs (110 to 150 atoms): 606 to 607 s each on 16 vCPUs (AMD EPYC, Intel Xeon).", "r²SCAN relaxation in our DFT code, 2 runs (110 to 150 atoms): 169 to 216 s each on 16 vCPUs (AMD EPYC).", "r²SCAN single point in our DFT code (110 atoms): 175 s on 16 vCPUs (AMD EPYC).", "r²SCAN single point in our DFT code (150 atoms): 153 s on 16 vCPUs (AMD EPYC)."]}